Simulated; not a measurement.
{"formula": "Co3Ni3Rh2", "space_group": "Pmmn", "property": "electric field gradients and quadrupole couplings", "method": {"name": "r²SCAN", "program": "our DFT code", "known_error": "In our tests on 74 crystals, none a known magnet or with a U, 83 quadrupole couplings lay typically 10% from the measured ones, but small ones can be far off, and in four salts with nearly degenerate d orbitals Fe's Mössbauer splittings were mostly 1.6 to 3 times too large."}, "notes": ["The gradients are for atoms at rest. Vzz is the tensor's principal value of largest size. A coupling is the size of eQVzz/h, for the isotope's tabulated quadrupole moment Q (Stone, IAEA, INDC(NDS)-0833, 2021). A site's number counts its element's sites in the structure's order.", "The gradients are those of the magnetic state, whose order, uneven filling of the orbitals or slight distortion can give a site a gradient or an asymmetry that the structure's symmetry forbids. Where it makes a site's atoms differ, the largest is given. An NQR line leaves out the hyperfine field of that order, which would split it.", "The remaining notes are on the crystal's structure and ground state.", "r²SCAN puts the magnetic metals Cr, Fe and Co too low in energy beside many of their compounds, so one that has been made can seem unstable, most of all where that element is among its competing phases.", "r²SCAN can give a metal moments that are too large, or that the real one lacks, and can choose the wrong order."], "caution": "Some of these results are doubtful; see the notes after them.", "structure": {"origin_choice": 2, "cell": {"a": 4.101, "b": 10.219, "c": 4.424}, "sites": [["Co", "2a", 0.25, 0.25, 0.1716], ["Co", "4e", 0.25, 0.4993, 0.1607], ["Ni", "2b", 0.25, 0.75, 0.1554], ["Ni", "4e", 0.25, 0.1316, 0.6856], ["Rh", "4e", 0.25, 0.6192, 0.6562]], "relaxed_in": "r²SCAN", "starting_structure": "a calculated one from the Alexandria database"}, "values": {"sites": {"Co1": {"Vzz_1e21_V_per_m2": 2.5, "asymmetry": 0.01, "Vzz_axis": "along c", "isotope": "59Co", "quadrupole_coupling_size_MHz": 25.4, "highest_NQR_line_MHz": 5.45}, "Co2": {"Vzz_1e21_V_per_m2": 1.12, "asymmetry": 0.85, "Vzz_axis": "at 40° to its shortest bond (to Ni)", "isotope": "59Co", "quadrupole_coupling_size_MHz": 11.4, "highest_NQR_line_MHz": 2.24}, "Ni1": {"Vzz_1e21_V_per_m2": -1.74, "asymmetry": 0.91, "isotope": "61Ni", "quadrupole_coupling_size_MHz": 6.82, "highest_NQR_line_MHz": 3.85}, "Ni2": {"Vzz_1e21_V_per_m2": -1.14, "asymmetry": 0.79, "isotope": "61Ni", "quadrupole_coupling_size_MHz": 4.46, "highest_NQR_line_MHz": 2.45}, "Rh": {"Vzz_1e21_V_per_m2": -1.21, "asymmetry": 0.76}}}, "ground_state": {"method": "r²SCAN", "program": "our DFT code", "energy_above_hull_meV_per_atom": 2, "magnetic_order": "ferromagnetic"}, "notes_on_the_results": {"notes": ["By Löwdin's projections, Co1's d orbitals hold 7.66 electrons, and dxy + dx²−y² − (dxz + dyz)/2 − dz² is +0.04, with z along the axis of Vzz; Co2's d orbitals hold 7.67 electrons, and dxy + dx²−y² − (dxz + dyz)/2 − dz² is +0.01, with z along the axis of Vzz. These counts move charge from anions to cations, so they compare only between sites with like neighbours, and to about 0.03 electron. A positive imbalance makes Vzz more positive, but uneven p orbitals, which aren't counted, often outweigh it.", "The gradient at Ni1 and Ni2 is less sure than the known error says. In our repeats of gradients over 0.3 × 10²¹ V/m² that passed our other checks, our DFT code's and VASP's sizes differed by over a quarter at 17 of 48 sites of Ni and 12 of 44 of Ir, against 4% of all others.", "At Ni1, Ni2 and Rh, a coarser mesh of k-points may change the gradient by up to a quarter, or by 0.04 × 10²¹ V/m² where it is small.", "Where the asymmetry is near 1, Vzz's sign and axis say little.", "The remaining notes are on the crystal's structure and ground state.", "The ground state leaves out spin–orbit coupling, which is strong on Rh, and can change or remove the moments, and with them the order and any gap."]}, "run_times": {"this_property": ["Our DFT code, r²SCAN single point with electric field gradients, 2 runs (16 atoms, spin-polarised): 75 s (504 k-points) and 79 s (1,040 k-points) on 16 vCPUs (AMD EPYC).", "Our DFT code, r²SCAN single point (16 atoms, 504 k-points, spin-polarised): 55 s on 16 vCPUs (AMD EPYC).", "Together these used 56 vCPU-minutes."]}}